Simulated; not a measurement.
{"formula": "ZnF2", "space_group": "P4_2/mnm", "property": "point defect", "of": {"defect": "F vacancy"}, "method": {"name": "r²SCAN supercell at one k-point, searched from several starting structures in PBEsol, corrected for its size, and set against HSE06's band edges", "program": "VASP 6.6.1, with our DFT code for the band edges and the permittivity, and pydefect 0.10.1 for the correction", "known_error": "Seven anion vacancies' levels were 0.6 eV from measured ones on average; formation energies were 0.5 eV off for Schottky and Frenkel pairs, nearly all in halides, and a like calculation of neutral oxygen vacancies was 0.8 eV off."}, "notes": ["Charges from +1 to −1 were calculated, in a supercell of 78 atoms whose images lie 9.9 Å apart. There, at one mean-value k-point, away from Γ, VASP relaxed seven defect structures with PBEsol, and then, with r²SCAN, the best at each charge that the defect held. A relaxation stops, often at its first step in the second functional, once it is predicted to gain under 4 meV more in the first or 8 meV in the second, and that gain is counted. One that runs out of steps may have up to 50 meV left. The size correction (after Kumagai and Oba) uses a static permittivity of 6.4 to 8.1 by axis.", "The remaining notes are on the crystal's structure and ground state.", "The gap of a halide in r²SCAN is typically 25 to 35% too narrow, by our tests."], "caution": "Some of these results are doubtful; see the notes after them.", "values": {"host_band_gap_eV": 6.15, "stable_charges": [1, -1], "transition_levels": [{"charges": "+1/-1", "above_valence_band_eV": 4.86, "below_conduction_band_eV": 1.3}], "formation_energy_with_fermi_level_at_valence_band_top_eV": {"+1": -3.37, "0": 1.87, "-1": 6.35}, "formation_energy_with_fermi_level_in_mid_gap_eV": -0.29, "growth_for_these_energies": {"favours_the_defect": "most", "chemical_potentials_from_elements_at_0_K_eV": {"F": -3.89}, "in_equilibrium_with": ["elemental Zn"]}, "opposite_growth": {"chemical_potentials_from_elements_at_0_K_eV": {"F": -1.09}, "in_equilibrium_with": ["F₂ gas at 1000 K and 1 bar"], "adds_to_formation_energy_eV": 2.8}, "capture_of_a_carrier": {"charge_before": -1, "captures": "hole", "zero_phonon_line_eV": 4.48, "relaxation_energy_eV": 1.93, "mean_phonon_energy_meV": 36, "huang_rhys_factor": 53.3, "classical_barrier_to_nonradiative_capture_eV": 0.84, "emission_peak_if_radiative_eV": 2.55, "emission_width_at_300_K_eV": 0.8}}, "structure": {"cell": {"a": 4.703, "c": 3.127}, "sites": [["Zn", "2a", 0, 0, 0], ["F", "4f", 0.3032, 0.3032, 0]], "relaxed_in": "r²SCAN", "starting_structure": "a measured one from the Crystallography Open Database"}, "ground_state": {"method": "r²SCAN", "program": "our DFT code", "energy_above_hull_meV_per_atom": 0, "magnetic_order": "none"}, "notes_on_the_results": {"notes": ["Aligned by the mean electrostatic potential, HSE06's valence-band top lies 1.40 eV below r²SCAN's, and its conduction-band bottom 0.54 eV above r²SCAN's, whose gap is 4.22 eV with the supercell's settings. Unless it is said below, a deep level stays put while those edges move, so its depth changes by that edge's shift.", "The level (+1/−1) takes more than one electron at once (negative U), and there the charge 0 lies 0.38 eV higher.", "At a charge of +1, its 3 nearest Zn (at first 2.03 Å away) move about 0.2 Å outwards. At a charge of −1, its 3 nearest Zn (at first 2.03 Å away) move by 0.4 to 0.9 Å inwards.", "At a charge of −1 the defect can capture a hole from the valence-band top, which frees 4.48 eV. The atoms then move, by 7.1 amu^½ Å in mass-weighted distance, and give 1.93 eV to phonons, so the emission peaks at 2.55 eV. Of that relaxation, 0.54 eV is the correction for the cell's size, mostly for the ions' polarisation beyond it. The motion and its forces are only those within the cell. By the forces that set off that motion, the phonons' mean energy is 36 meV, and so the Huang–Rhys factor is 53. That makes the band 0.62 eV wide at half its height in the cold, and 0.80 eV at 300 K. The two states' parabolas cross 0.84 eV up, which is the classical barrier to capture without light. Any error in HSE06's gap passes into these energies. This capture is at the level (0/−1), 4.48 eV above the valence-band top and 1.68 eV below the conduction-band bottom. That isn't among the levels above, since the state at a charge of 0 misses being stable by 0.38 eV where it comes nearest. In that state, with one unpaired electron and 52% of the atoms' spin on three Zn, its 3 nearest Zn (at first 2.03 Å away) move about 0.1 Å inwards. Stiff modes rule the phonons' mean energy, so the Huang–Rhys factor is a lower bound. The hole is taken from its band's edge, though by this method it first traps itself in this crystal, by 0.93 eV, which would lower the zero-phonon line by as much. In our tests in GaN, this method's emission peaks were 0.15 to 0.9 eV too low.", "F₂ is taken as no richer than at 1000 K and 1 bar, and all else is at 0 K. With the Fermi level less than 3.37 eV above the valence-band top its energy is below zero, so it would form until it had pushed the Fermi level back.", "HSE06 often makes so wide a gap too narrow, by a few tenths of an eV or, in the widest, by over 2 eV, so levels may lie further from one edge or both than is given, and one just inside the true gap may be missed. The edges' error also passes into the formation energies of charged states, and of those with a shallow or localised carrier."]}, "run_times": {"this_property": ["Our DFT code, r²SCAN single point (6 atoms, 128 k-points): 5 s on 4 vCPUs (AMD EPYC).", "Our DFT code, HSE06 single point with band energies (6 atoms, 64 k-points, bands at 2 k-points): 11 s on 16 vCPUs (AMD EPYC).", "Our DFT code, r²SCAN single point with band energies (6 atoms, 250 k-points, bands at 4 k-points): 6 s on 4 vCPUs (AMD EPYC).", "Our DFT code, r²SCAN DFPT Γ-point phonons, permittivity and Born charges with their ground state (6 atoms, 128 k-points, further k-points of its own for the field's response): 23 s on 4 vCPUs (AMD EPYC).", "pydefect, finite-size charge corrections, 7 runs: 3 to 4 s each on 4 vCPUs, summing to 23 s.", "Its runs, timed or not, include those on the perfect crystal, and any on an element, but not those behind its hull of competing phases."]}}